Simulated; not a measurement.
{"formula": "Zr2CuAl", "space_group": "P4/mmm", "property": "Bader charges", "method": {"name": "r²SCAN, with Bader's analysis of the density", "program": "our DFT code", "known_error": "In our tests on over 100 crystals, our DFT code's and VASP's mean charges of an element differed by 0.01 e in the median, and by about 0.3 e at most, in perchlorates, where our DFT code's match a calculation with all the electrons."}, "notes": ["A Bader charge is not an oxidation state: in a salt it's usually smaller, and in an alloy it also counts how the atoms share the space.", "Our own script averages the atoms' charges, and gives any maximum of the density on a bond between two like atoms of a non-metal or metalloid to those atoms.", "Electrons between the atoms, as in an electride, count as an atom's unless the density has a maximum there."], "structure": {"cell": {"a": 3.057, "c": 7.73}, "sites": [["Zr", "2g", 0, 0, 0.2369], ["Cu", "1c", 0.5, 0.5, 0], ["Al", "1d", 0.5, 0.5, 0.5]], "relaxed_in": "r²SCAN", "starting_structure": "a calculated one from the Alexandria database"}, "values": {"mean_charges_e": {"Zr": 0.96, "Cu": -1.11, "Al": -0.8}, "mean_basin_volumes_Å3": {"Zr": 16.7, "Cu": 18.3, "Al": 20.6}}, "ground_state": {"method": "r²SCAN", "program": "our DFT code", "energy_above_hull_meV_per_atom": 64, "magnetic_order": "none"}, "run_times": {"this_property": ["Our DFT code, r²SCAN single point with Bader charges (4 atoms, 2,700 k-points): 19 s on 4 vCPUs (AMD EPYC)."]}}